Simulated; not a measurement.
{"series": "Binding of Br⁻, to give Ga(III) with n × bromide, at a net charge of +3 − n", "what_changes": "the number of ligands, n", "about": "These values are gathered from the members' own records, and the series may have further members that aren't given here. A pair of members is compared in the methods that have both. The methods disagree on it if two put it in opposite orders, each by more than any stated margin, and it's otherwise too close to tell if one is within that margin. Signs are counted likewise. A percentage is null where the mean size is within the margin. Agreement between methods doesn't show that they're right.", "quantities": [{"quantity": "log₁₀ K of binding, with 12 outer waters", "methods_and_checks": ["Single points in def2-TZVPD and SMD water, with any CCSD(T) in a local approximation (DLPNO) and near its basis limit, on B3LYP-D4's structures and vibrations of the lowest forms that a learned potential proposed, at 25 °C. Any CCSD(T) has ωB97M-V's outer waters. All methods share their arrangements, which scatter by about 6 kJ/mol a solute, so small differences between members may be chance. Against 553 binding constants that were measured, or follow from measured constants, ωB97M-V's values with 12 outer waters were 2.5 powers of ten off on average (50% of their mean size), with a mean error of +1.8. The other methods' average misses were: PBE0-D3(BJ) 3.3, r²SCAN-D4 2.9, CCSD(T) 2.5 (on 131). Between like-charged cases that differ only in the ion or the ligand, the 2741 changes were off by 67% of their measured mean size, and 92% of the 1754 of a power of ten or more had the right sign. Within one oxidation state, the 2708 changes were off by 67% of their measured mean size, and 92% of the 1736 of a power of ten or more had the right sign. The check of ωB97M-V, whose marks were 2 powers of ten, 50% and 85%, was missed."], "members": [{"member": "n = 1", "note": "[Ga(H₂O)₆]³⁺ + Br⁻ ⇌ [GaBr(H₂O)₅]²⁺ + H₂O.", "ωB97M-V": -2.6, "PBE0-D3(BJ)": -2.7, "r²SCAN-D4": -3.2, "CCSD(T)": -0.9}, {"member": "n = 2", "note": "[GaBr(H₂O)₅]²⁺ + Br⁻ ⇌ [GaBr₂(H₂O)₄]⁺ + H₂O.", "ωB97M-V": -4.8, "PBE0-D3(BJ)": -3.8, "r²SCAN-D4": -5.1, "CCSD(T)": -3.5}], "agreement": {"margin": 0.5, "all methods": {"on_each_member's_sign": {"agree": 2, "disagree": 0}, "on_each_pair's_order": {"agree": 1, "disagree": 0}}, "PBE0-D3(BJ) against ωB97M-V": {"on_each_member's_sign": {"agree": 2, "disagree": 0}, "on_each_pair's_order": {"agree": 1, "disagree": 0}, "mean_difference": 0.45, "mean_absolute_difference_as_percent_of_the_mean_size": 14.9, "mean_absolute_difference_in_changes_between_members_as_percent_of_their_mean_size": 50.0}, "r²SCAN-D4 against ωB97M-V": {"on_each_member's_sign": {"agree": 2, "disagree": 0}, "on_each_pair's_order": {"agree": 1, "disagree": 0}, "mean_difference": -0.45, "mean_absolute_difference_as_percent_of_the_mean_size": 12.2, "mean_absolute_difference_in_changes_between_members_as_percent_of_their_mean_size": 13.6}, "CCSD(T) against ωB97M-V": {"on_each_member's_sign": {"agree": 2, "disagree": 0}, "on_each_pair's_order": {"agree": 1, "disagree": 0}, "mean_difference": 1.5, "mean_absolute_difference_as_percent_of_the_mean_size": 40.5, "mean_absolute_difference_in_changes_between_members_as_percent_of_their_mean_size": 18.2}}}, {"quantity": "log₁₀ K of binding, with no outer waters", "methods_and_checks": ["Single points in def2-TZVPD and SMD water, with any CCSD(T) in a local approximation (DLPNO) and near its basis limit, on B3LYP-D4's structures and vibrations of the lowest forms that a learned potential proposed, at 25 °C. Each species' form was chosen by ωB97M-V, allowing for outer waters, and so needn't be its lowest without them, or in another method. Against 553 binding constants that were measured, or follow from measured constants, ωB97M-V's values with no outer waters were 9.3 powers of ten off on average (185% of their mean size), with a mean error of +9.3. The other methods' average misses were: PBE0-D3(BJ) 10.0, r²SCAN-D4 10.1, LC-ωPBE-D3(BJ) 10.4, CCSD(T) 9.1 (on 188). Between like-charged cases that differ only in the ion or the ligand, the 2741 changes were off by 121% of their measured mean size, and 93% of the 1754 of a power of ten or more had the right sign. Within one oxidation state, the 2708 changes were off by 120% of their measured mean size, and 93% of the 1736 of a power of ten or more had the right sign. The check of ωB97M-V, whose marks were 2 powers of ten, 50% and 85%, was missed."], "members": [{"member": "n = 1", "note": "[Ga(H₂O)₆]³⁺ + Br⁻ ⇌ [GaBr(H₂O)₅]²⁺ + H₂O.", "ωB97M-V": 8.2, "PBE0-D3(BJ)": 9.1, "r²SCAN-D4": 8.5, "LC-ωPBE-D3(BJ)": 8.9, "CCSD(T)": 10.0}, {"member": "n = 2", "note": "[GaBr(H₂O)₅]²⁺ + Br⁻ ⇌ [GaBr₂(H₂O)₄]⁺ + H₂O.", "ωB97M-V": 7.0, "PBE0-D3(BJ)": 8.0, "r²SCAN-D4": 7.2, "LC-ωPBE-D3(BJ)": 7.6, "CCSD(T)": 8.3}], "agreement": {"margin": 0.5, "all methods": {"on_each_member's_sign": {"agree": 2, "disagree": 0}, "on_each_pair's_order": {"agree": 1, "disagree": 0}}, "PBE0-D3(BJ) against ωB97M-V": {"on_each_member's_sign": {"agree": 2, "disagree": 0}, "on_each_pair's_order": {"agree": 1, "disagree": 0}, "mean_difference": 0.95, "mean_absolute_difference_as_percent_of_the_mean_size": 12.5, "mean_absolute_difference_in_changes_between_members_as_percent_of_their_mean_size": 8.3}, "r²SCAN-D4 against ωB97M-V": {"on_each_member's_sign": {"agree": 2, "disagree": 0}, "on_each_pair's_order": {"agree": 1, "disagree": 0}, "mean_difference": 0.25, "mean_absolute_difference_as_percent_of_the_mean_size": 3.3, "mean_absolute_difference_in_changes_between_members_as_percent_of_their_mean_size": 8.3}, "LC-ωPBE-D3(BJ) against ωB97M-V": {"on_each_member's_sign": {"agree": 2, "disagree": 0}, "on_each_pair's_order": {"agree": 1, "disagree": 0}, "mean_difference": 0.65, "mean_absolute_difference_as_percent_of_the_mean_size": 8.6, "mean_absolute_difference_in_changes_between_members_as_percent_of_their_mean_size": 8.3}, "CCSD(T) against ωB97M-V": {"on_each_member's_sign": {"agree": 2, "disagree": 0}, "on_each_pair's_order": {"agree": 1, "disagree": 0}, "mean_difference": 1.55, "mean_absolute_difference_as_percent_of_the_mean_size": 20.4, "mean_absolute_difference_in_changes_between_members_as_percent_of_their_mean_size": 41.7}}}, {"quantity": "the product's shortest bond from the centre to that ligand, in Å", "methods_and_checks": ["B3LYP-D4 in C-PCM water, with no outer waters. Each species' form was chosen by ωB97M-V, allowing for outer waters, and so needn't be its lowest without them, or in another method."], "members": [{"member": "n = 1", "note": "In [GaBr(H₂O)₅]²⁺.", "B3LYP-D4": 2.401}, {"member": "n = 2", "note": "In [GaBr₂(H₂O)₄]⁺.", "B3LYP-D4": 2.43}]}]}